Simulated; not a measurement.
{"formula": "Hf3GeO8", "space_group": "P-43m", "property": "point defect", "of": {"defect": "N on O's site", "site": ["O", "4e", 0.2043, 0.2043, 0.2043]}, "method": {"name": "HSE06 supercell at one k-point, with the atoms held where r²SCAN left them after a search in PBEsol, and corrected for its size", "program": "VASP 6.6.1, with our DFT code for the band gap and the permittivities, and pydefect 0.10.1 for the correction", "known_error": "Only two deep acceptors' levels were checked, which were 0.06 and 0.13 eV deeper than measured."}, "notes": ["Only the nearest neighbours are listed, so longer bonds may be left out.", "The remaining notes are on the crystal's structure and ground state.", "The gap in r²SCAN is typically 20 to 30% too narrow, by our tests."], "caution": "Some of these results are doubtful; see the notes after them.", "values": {"host_band_gap_eV": 6.1, "stable_charges": [3, 2, 1, -1], "transition_levels": [{"charges": "+3/+2", "above_valence_band_eV": 0.94, "below_conduction_band_eV": 5.16}, {"charges": "+2/+1", "above_valence_band_eV": 1.51, "below_conduction_band_eV": 4.59}, {"charges": "+1/-1", "above_valence_band_eV": 1.82, "below_conduction_band_eV": 4.28}]}, "structure": {"cell": {"a": 5.036}, "sites": [["Hf", "3c", 0, 0.5, 0.5], ["Ge", "1a", 0, 0, 0], ["O", "4e", 0.2043, 0.2043, 0.2043], ["O", "4e", 0.6997, 0.6997, 0.6997]], "relaxed_in": "r²SCAN", "starting_structure": "a calculated one from the Alexandria database"}, "ground_state": {"method": "r²SCAN", "program": "our DFT code", "energy_above_hull_meV_per_atom": 13, "magnetic_order": "none"}, "notes_on_the_results": {"notes": ["Charges from +3 to −1 were calculated, in a supercell of 96 atoms whose images lie 10.1 Å apart. There, at one mean-value k-point, away from Γ, VASP relaxed 19 defect structures with PBEsol, and then, with r²SCAN, the best at each charge that the defect held. A relaxation stops, often at its first step in the second functional, once it is predicted to gain under 4 meV more in the first or 8 meV in the second, and that gain is counted. One that runs out of steps may have up to 50 meV left. The size correction (after Kumagai and Oba) uses a static permittivity of 19.7. Of two sites it is on the one that is lowest at a charge of −1, by 0.71 eV in PBEsol. Its other charges were started only there, and on another site its levels may differ.", "VASP then ran HSE06 on five of the defect's structures and on the perfect cell, with the atoms held. Those are the states that were stable in r²SCAN or might become so, and the hybrid hasn't tested any other charge. The valence-band top is the perfect cell's highest level, moved by r²SCAN's step from its k-point to the true top, and the gap of 6.1 eV is HSE06's by our DFT code. These values leave out spin–orbit coupling, which hardly changes the ground state's gap.", "As the Fermi level rises through the gap, the defect's charge goes from +3 to +2, then +1, then −1. (+3/+2) lies 0.94 eV above the valence-band top and 5.16 eV below the conduction-band bottom. (+2/+1) lies 1.51 eV above the valence-band top and 4.59 eV below the conduction-band bottom. (+1/−1) lies 1.82 eV above the valence-band top and 4.28 eV below the conduction-band bottom. It takes more than one electron at once (negative U), and there the charge 0 lies 0.28 eV higher.", "Counting from the valence-band top, the study from r²SCAN's energies, in the same gap, has (+3/+2) at 0.87 eV; (+2/+1) at 1.50 eV; (+1/−1) at 1.68 eV.", "At a charge of −1, it has 1 Ge at 1.79 Å and 3 Hf at 2.24 Å, where O had 1 Ge at 1.78 Å and 3 Hf at 2.34 Å. At a charge of +1, it has 1 O at 1.47 Å, 1 Ge at 1.84 Å and 3 Hf at 2.18 to 2.54 Å, where O had 1 Ge at 1.78 Å and 3 Hf at 2.34 Å, and one O atom has moved 1.4 Å towards the defect's site. At a charge of +2, with one unpaired electron and 65% of the atoms' spin on one N, it has 1 O at 1.37 Å, 1 Ge at 1.91 Å and 1 Hf at 2.29 Å, where O had 1 Ge at 1.78 Å and 3 Hf at 2.34 Å (of which 2 Hf are now 2.66 Å away), and one O atom has moved 1.6 Å towards the defect's site. At a charge of +3, it has 1 O at 1.34 Å and 1 Hf at 2.22 Å, where O had 1 Ge at 1.78 Å and 3 Hf at 2.34 Å (of which 2 Hf are now 2.90 to 3.16 Å away and 1 Ge is now 1.99 Å away), and lies 0.8 Å off the site, and one O atom has moved 1.6 Å towards the defect's site.", "At a charge of +3, HSE06 leaves a force of 0.8 eV/Å, net of any in the perfect cell, on an atom, so that state might gain up to some tenths of an eV by relaxing.", "HSE06 often makes so wide a gap too narrow, by a few tenths of an eV or, in the widest, by over 2 eV, so levels may lie further from one edge or both than is given, and one just inside the true gap may be missed.", "Another form of this crystal is 1 meV per atom lower, so this one may be unstable to a distortion that this supercell can't hold."]}, "run_times": {"this_property": ["Our DFT code, r²SCAN single point (12 atoms, 5×5×5 k-mesh): 7 s on 4 vCPUs (AMD EPYC).", "Our DFT code, HSE06 single point with band energies (12 atoms, 54 k-points, bands at 1 k-point): 20 s on 16 vCPUs (AMD EPYC).", "Our DFT code, r²SCAN single point with band energies (12 atoms, 128 k-points, bands at 4 k-points): 7 s on 4 vCPUs (AMD EPYC).", "Our DFT code, r²SCAN DFPT Γ-point phonons, permittivity and Born charges with their ground state (12 atoms, 5×5×5 k-mesh, further k-points of its own for the field's response): 22 s on 16 vCPUs (AMD EPYC).", "pydefect, finite-size charge corrections, 24 runs: 2 to 4 s each on 4 vCPUs, summing to 64 s.", "Its runs, timed or not, include those on the perfect crystal, and the semilocal search for the defect's structures."]}}